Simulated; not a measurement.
{"formula": "Ba2MgSb2", "space_group": "Cmc2_1", "property": "effective masses", "method": {"name": "r²SCAN+rVV10 without spin–orbit coupling or phonons, as the bare bands' conductivity masses, averaged over each edge's carriers at 300 K", "program": "The DFT code and BoltzTraP2 26.3.1", "known_error": "In our tests against HSE06 with spin–orbit coupling, r²SCAN's mean masses were 8% off for the electrons of 12 semiconductors and 13% off for the holes of nine, which were mostly too light."}, "notes": ["A carrier's mass is the harmonic mean over directions.", "The distance to the next band is the least at one k-point, among the states within 0.1 eV of the edge.", "Spin–orbit coupling on its heavy atoms can change the masses markedly.", "Coordinates of k are in the reciprocal axes of the conventional cell.", "The remaining notes are on the crystal's structure and ground state.", "Without spin–orbit coupling, a narrow gap in r²SCAN+rVV10 of a compound of Sb, Te, Hg or Tl can be too wide as well as too narrow.", "With spin–orbit coupling a gap in r²SCAN+rVV10 is usually too narrow, so it needn't be nearer the real one than the gap without."], "values": {"electron_mass_mₑ": 0.38, "electron_masses_by_direction_mₑ": {"along a": 0.19, "along c": 0.69, "along b": 0.85}, "electron_density_of_states_mass_mₑ": 0.46, "effective_density_of_conduction_states_at_300_K_per_cm3": 7.9e+18, "conduction_bottom_at": "zone-boundary point k = (0, 1, 0)", "distance_to_the_next_conduction_band_eV": 0.74, "hole_mass_mₑ": 0.6, "hole_masses_by_direction_mₑ": {"along a": 0.34, "along b": 0.85, "along c": 1.1}, "hole_density_of_states_mass_mₑ": 0.61, "effective_density_of_valence_states_at_300_K_per_cm3": 1.2e+19, "valence_top_at": "Γ", "distance_to_the_next_valence_band_eV": 0.08}, "structure": {"cell": {"a": 4.901, "b": 18.34, "c": 8.477}, "sites": [["Ba", "4a", 0, 0.0351, 0], ["Ba", "4a", 0, 0.2049, 0.3244], ["Mg", "4a", 0, 0.408, 0.1448], ["Sb", "4a", 0, 0.1673, 0.7211], ["Sb", "4a", 0, 0.4393, 0.7956]], "relaxed_in": "r²SCAN+rVV10", "starting_structure": "a calculated one from the Open Quantum Materials Database"}, "ground_state": {"method": "r²SCAN+rVV10", "program": "dft", "energy_above_hull_meV_per_atom": 5, "magnetic_order": "none"}, "notes_on_the_results": {"notes": ["The remaining notes are on the crystal's structure and ground state.", "The crystal lies 5 meV per atom above another structure of this formula, one built by analogy with a form of Ba₂ZnSb₂, in space group Ibam."]}, "run_times": {"this_property": ["r²SCAN+rVV10 single point with band energies, 6 runs (10 atoms, 60 k-points): from 13 s (bands at 37 k-points) to 34 s (bands at 320 k-points) on 16 vCPUs (AMD EPYC), summing to 2.5 min.", "BoltzTraP2, band interpolation and Boltzmann transport (10 atoms, 6 bands, 465 irreducible k-points): 13 s on 4 vCPUs (AMD EPYC).", "Together these used 41 vCPU-minutes."]}}